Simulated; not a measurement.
{"formula": "C4H10AuO2PSe2", "space_group": "Iba2", "property": "band gap under pressure", "method": {"name": "r²SCAN+rVV10, from cells of slightly less and more volume with the shape and atoms relaxed, at 0 K", "program": "dft", "known_error": "In our tests of r²SCAN on nine mostly stiff crystals without moments, the gap's dE/d ln V was on average 1.0 eV from the measured one and its dE/dP 7 meV per GPa, though a soft crystal's error per GPa can be many times that."}, "notes": ["Its molecules, chains or layers are only weakly bound to one another, so the modulus, and any slope per GPa, is rough.", "The slopes leave out spin–orbit coupling, which can change them.", "The remaining notes are on the crystal's structure and ground state.", "In our tests on compounds of Rh, Ir, Pd, Pt or Au with oxygen or a halogen, the gap in r²SCAN+rVV10 was typically 30 to 50% narrower than HSE06's, which may itself be too wide.", "With spin–orbit coupling a gap in r²SCAN+rVV10 is usually too narrow, so it needn't be nearer the real one than the gap without."], "caution": "The crystal's structure or ground state is in some doubt; see the notes after the results.", "structure": {"cell": {"a": 8.687, "b": 18.321, "c": 11.77}, "sites": [["Au", "4a", 0, 0, -0.0004], ["Au", "4a", 0, 0, 0.2485], ["H", "8c", -0.0048, 0.3895, 0.2913], ["H", "8c", 0.0019, 0.2186, 0.5831], ["H", "8c", 0.0122, 0.1508, 0.9753], ["H", "8c", 0.0638, 0.274, 0.3986], ["H", "8c", 0.0585, 0.4481, 0.1799], ["H", "8c", 0.1127, 0.3103, 0.9475], ["H", "8c", 0.1115, 0.2428, 0.8388], ["H", "8c", 0.1847, 0.2942, 0.219], ["H", "8c", 0.2528, 0.3592, 0.1186], ["H", "8c", 0.224, 0.1241, 0.7655], ["C", "8c", 0.047, 0.3913, 0.2069], ["C", "8c", 0.06, 0.2024, 0.0065], ["C", "8c", 0.056, 0.2609, 0.917], ["C", "8c", 0.1991, 0.3524, 0.2018], ["P", "8c", 0.2266, 0.3799, 0.6049], ["O", "8c", 0.0562, 0.3538, 0.6283], ["O", "8c", 0.2204, 0.1907, 0.0376], ["Se", "8c", 0.1494, 0.1116, 0.2657], ["Se", "8c", 0.2237, 0.4752, 0.4935]], "relaxed_in": "r²SCAN+rVV10", "starting_structure": "a measured one from the Crystallography Open Database"}, "values": {"gap_slope_with_pressure_meV_per_GPa": -213, "gap_slope_with_log_volume_eV": 2.69, "least_direct_gap_slope_with_log_volume_eV": 2.69, "hydrostatic_bulk_modulus_GPa": 12.6}, "ground_state": {"method": "r²SCAN+rVV10", "program": "dft", "energy_above_hull_meV_per_atom": 108, "band_gap_eV": 1.9, "band_gap_with_spin_orbit_eV": 1.78, "magnetic_order": "none"}, "notes_on_the_results": {"notes": ["With 2% less and more volume (steps of 0.02 in ln V), and the shape and atoms relaxed, the pressure changes by +0.27 and −0.23 GPa, which is a bulk modulus of 12.6 GPa. Each 1% of volume changes a by 0.23%, b by 0.49% and c by 0.28%.", "The r²SCAN+rVV10 gap changes by −55 meV when squeezed and by +53 meV when stretched, so dE/d ln V is 2.69 eV and dE/dP is −213.4 meV per GPa.", "The gap stays direct, so the least direct gap has nearly the same slope.", "The remaining notes are on the crystal's structure and ground state.", "Its volume ends 7% smaller than in the measured structure from which it began. The calculation leaves out thermal and zero-point expansion.", "The ground state's band edges weren't searched for again with spin–orbit coupling, so its gap with that may be too wide."]}, "run_times": {"this_property": ["r²SCAN+rVV10 relaxation in a fixed cell, 8 runs (80 atoms, 48 k-points): from 1.9 min (3 steps) to 5.9 min (8 steps) on 16 vCPUs (Intel Xeon), summing to 28 min.", "r²SCAN+rVV10 single point with band energies, 3 runs (80 atoms, 16 k-points, bands at 23 k-points): 29 to 45 s each on 16 vCPUs (Intel Xeon), summing to 1.8 min.", "Together these used 8.0 vCPU-hours."]}}